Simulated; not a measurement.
{"series": "A molecule breaks one of a surface atom's bonds (the etchant: HCl; the proton's relay: H₂O; the atom's end groups: F₃; the atom's bonds to the solid: 1; the earlier steps: 2 × HF; the kind of bond: one to the solid)", "what_changes": "the surface and its site", "about": "These values are gathered from the members' own records, and the series may have further members that aren't given here. A pair of members is compared in the methods that have both. The methods disagree on it if two put it in opposite orders, each by more than any stated margin, and it's otherwise too close to tell if one is within that margin. Signs are counted likewise. A percentage is null where the mean size is within the margin. Agreement between methods doesn't show that they're right.", "quantities": [{"quantity": "the barrier from the lowest earlier minimum on the surface to the saddle, in eV", "methods_and_checks": ["Plane-wave PAW DFT on slabs in the DFT code, with no zero-point terms. A learned potential proposed the structures, r²SCAN+rVV10 converged them, and any other method is a single point on those. Where 17 saddles from the same search were set against experiments, mostly for small molecules on silicon and metals, r²SCAN+rVV10's energy from the gas was off by 0.38 eV on average (70% of their mean size), and too low in 16. Against seven measured activation energies of eliminations from silanes, halodisilanes and germanes in the gas, r²SCAN+rVV10 with zero-point terms was off by 0.18 eV on average (8%), and missed our mark on the changes between like reactions (0.28 eV off, or about 100% of their mean size). On those molecules ωB97M-V (7%) and CCSD(T) (5%) met our marks. The highest step of one atom's removal didn't predict the measured activation energies of eight whole etches of Si and SiO₂, and missed our mark. Three of those, all by halogens or their atoms, had a stage for which no path to a stable product was found, and the other five were off by 0.8 eV on average (about 80%). RPBE has no dispersion term, so can put a state that dispersion binds, as it does a large adsorbed molecule, far too high. The methods' agreement is therefore also counted without it. A value “on a cluster” is a hybrid's on the slab, corrected to the named method on a cluster that is cut from it, and so isn't independent of that hybrid's."], "members": [{"member": "amorphous SiO₂ with 4.1 OH per nm²; site 1; (*O)SiF₃; bond to *O (a back bond)", "note": "Its own record lists a doubt. In its adsorbed complex a proton is shared or has passed to a base.", "r²SCAN+rVV10": 0.98, "CCSD(T) on a cluster": 1.06, "HSE06-D3(BJ)": 0.96, "rev-vdW-DF2": 0.92, "RPBE": 1.01, "ωB97M-V": 0.95}, {"member": "β-Si₃N₄(0001) with 6.0 NH₂ and 6.0 NH per nm²; site 1; (*N)SiF₃; bond to *N (a back bond)", "note": "Its own record lists a doubt. In its adsorbed complex a proton is shared or has passed to a base. Its path starts after some of the surface's atoms have changed their bonds, whose barrier wasn't calculated. It counts from a form of the surface 0.13 eV below the prepared one.", "r²SCAN+rVV10": 1.35, "CCSD(T) on a cluster": 1.43, "HSE06-D3(BJ)": 1.45, "rev-vdW-DF2": 1.31, "RPBE": 1.32, "ωB97M-V": 1.45}], "agreement": {"margin": 0.03, "all methods but CCSD(T) on a cluster and RPBE": {"on_each_member's_sign": {"agree": 2, "disagree": 0}, "on_each_pair's_order": {"agree": 1, "disagree": 0}}, "all methods": {"on_each_member's_sign": {"agree": 2, "disagree": 0}, "on_each_pair's_order": {"agree": 1, "disagree": 0}}, "HSE06-D3(BJ) against r²SCAN+rVV10": {"on_each_member's_sign": {"agree": 2, "disagree": 0}, "on_each_pair's_order": {"agree": 1, "disagree": 0}, "mean_difference": 0.04, "mean_absolute_difference_as_percent_of_the_mean_size": 5.2, "mean_absolute_difference_in_changes_between_members_as_percent_of_their_mean_size": 32.4}, "rev-vdW-DF2 against r²SCAN+rVV10": {"on_each_member's_sign": {"agree": 2, "disagree": 0}, "on_each_pair's_order": {"agree": 1, "disagree": 0}, "mean_difference": -0.05, "mean_absolute_difference_as_percent_of_the_mean_size": 4.3, "mean_absolute_difference_in_changes_between_members_as_percent_of_their_mean_size": 5.4}, "ωB97M-V against r²SCAN+rVV10": {"on_each_member's_sign": {"agree": 2, "disagree": 0}, "on_each_pair's_order": {"agree": 1, "disagree": 0}, "mean_difference": 0.035, "mean_absolute_difference_as_percent_of_the_mean_size": 5.6, "mean_absolute_difference_in_changes_between_members_as_percent_of_their_mean_size": 35.1}, "CCSD(T) on a cluster against r²SCAN+rVV10": {"on_each_member's_sign": {"agree": 2, "disagree": 0}, "on_each_pair's_order": {"agree": 1, "disagree": 0}, "mean_difference": 0.08, "mean_absolute_difference_as_percent_of_the_mean_size": 6.9, "mean_absolute_difference_in_changes_between_members_as_percent_of_their_mean_size": 0.0}, "RPBE against r²SCAN+rVV10": {"on_each_member's_sign": {"agree": 2, "disagree": 0}, "on_each_pair's_order": {"agree": 1, "disagree": 0}, "mean_difference": 0.0, "mean_absolute_difference_as_percent_of_the_mean_size": 2.6, "mean_absolute_difference_in_changes_between_members_as_percent_of_their_mean_size": 16.2}}}, {"quantity": "the largest rise on the whole way from the reactants to the products, any desorption included, in eV", "methods_and_checks": ["Plane-wave PAW DFT on slabs in the DFT code, with no zero-point terms. A learned potential proposed the structures, r²SCAN+rVV10 converged them, and any other method is a single point on those. Where 17 saddles from the same search were set against experiments, mostly for small molecules on silicon and metals, r²SCAN+rVV10's energy from the gas was off by 0.38 eV on average (70% of their mean size), and too low in 16. Against seven measured activation energies of eliminations from silanes, halodisilanes and germanes in the gas, r²SCAN+rVV10 with zero-point terms was off by 0.18 eV on average (8%), and missed our mark on the changes between like reactions (0.28 eV off, or about 100% of their mean size). On those molecules ωB97M-V (7%) and CCSD(T) (5%) met our marks. The highest step of one atom's removal didn't predict the measured activation energies of eight whole etches of Si and SiO₂, and missed our mark. Three of those, all by halogens or their atoms, had a stage for which no path to a stable product was found, and the other five were off by 0.8 eV on average (about 80%). RPBE has no dispersion term, so can put a state that dispersion binds, as it does a large adsorbed molecule, far too high. The methods' agreement is therefore also counted without it. A value “on a cluster” is a hybrid's on the slab, corrected to the named method on a cluster that is cut from it, and so isn't independent of that hybrid's."], "members": [{"member": "amorphous SiO₂ with 4.1 OH per nm²; site 1; (*O)SiF₃; bond to *O (a back bond)", "note": "Its own record lists a doubt. In its adsorbed complex a proton is shared or has passed to a base. It includes the relay's own desorption.", "r²SCAN+rVV10": 1.45, "CCSD(T) on a cluster": 1.24, "HSE06-D3(BJ)": 1.28, "rev-vdW-DF2": 1.17, "RPBE": 1.01, "ωB97M-V": 1.27}, {"member": "β-Si₃N₄(0001) with 6.0 NH₂ and 6.0 NH per nm²; site 1; (*N)SiF₃; bond to *N (a back bond)", "note": "Its own record lists a doubt. In its adsorbed complex a proton is shared or has passed to a base. Its path starts after some of the surface's atoms have changed their bonds, whose barrier wasn't calculated. It counts from a form of the surface 0.13 eV below the prepared one. It includes the relay's own desorption.", "r²SCAN+rVV10": 1.71, "CCSD(T) on a cluster": 1.43, "HSE06-D3(BJ)": 1.75, "rev-vdW-DF2": 1.52, "RPBE": 1.32, "ωB97M-V": 1.55}], "agreement": {"margin": 0.03, "all methods but CCSD(T) on a cluster and RPBE": {"on_each_member's_sign": {"agree": 2, "disagree": 0}, "on_each_pair's_order": {"agree": 1, "disagree": 0}}, "all methods": {"on_each_member's_sign": {"agree": 2, "disagree": 0}, "on_each_pair's_order": {"agree": 1, "disagree": 0}}, "HSE06-D3(BJ) against r²SCAN+rVV10": {"on_each_member's_sign": {"agree": 2, "disagree": 0}, "on_each_pair's_order": {"agree": 1, "disagree": 0}, "mean_difference": -0.065, "mean_absolute_difference_as_percent_of_the_mean_size": 6.6, "mean_absolute_difference_in_changes_between_members_as_percent_of_their_mean_size": 80.8}, "rev-vdW-DF2 against r²SCAN+rVV10": {"on_each_member's_sign": {"agree": 2, "disagree": 0}, "on_each_pair's_order": {"agree": 1, "disagree": 0}, "mean_difference": -0.235, "mean_absolute_difference_as_percent_of_the_mean_size": 14.9, "mean_absolute_difference_in_changes_between_members_as_percent_of_their_mean_size": 34.6}, "ωB97M-V against r²SCAN+rVV10": {"on_each_member's_sign": {"agree": 2, "disagree": 0}, "on_each_pair's_order": {"agree": 1, "disagree": 0}, "mean_difference": -0.17, "mean_absolute_difference_as_percent_of_the_mean_size": 10.8, "mean_absolute_difference_in_changes_between_members_as_percent_of_their_mean_size": 7.7}, "CCSD(T) on a cluster against r²SCAN+rVV10": {"on_each_member's_sign": {"agree": 2, "disagree": 0}, "on_each_pair's_order": {"agree": 1, "disagree": 0}, "mean_difference": -0.245, "mean_absolute_difference_as_percent_of_the_mean_size": 15.5, "mean_absolute_difference_in_changes_between_members_as_percent_of_their_mean_size": 26.9}, "RPBE against r²SCAN+rVV10": {"on_each_member's_sign": {"agree": 2, "disagree": 0}, "on_each_pair's_order": {"agree": 1, "disagree": 0}, "mean_difference": -0.415, "mean_absolute_difference_as_percent_of_the_mean_size": 26.3, "mean_absolute_difference_in_changes_between_members_as_percent_of_their_mean_size": 19.2}}}, {"quantity": "the saddle's energy from the gas, in eV", "methods_and_checks": ["Plane-wave PAW DFT on slabs in the DFT code, with no zero-point terms. A learned potential proposed the structures, r²SCAN+rVV10 converged them, and any other method is a single point on those. Where 17 saddles from the same search were set against experiments, mostly for small molecules on silicon and metals, r²SCAN+rVV10's energy from the gas was off by 0.38 eV on average (70% of their mean size), and too low in 16. Against seven measured activation energies of eliminations from silanes, halodisilanes and germanes in the gas, r²SCAN+rVV10 with zero-point terms was off by 0.18 eV on average (8%), and missed our mark on the changes between like reactions (0.28 eV off, or about 100% of their mean size). On those molecules ωB97M-V (7%) and CCSD(T) (5%) met our marks. The highest step of one atom's removal didn't predict the measured activation energies of eight whole etches of Si and SiO₂, and missed our mark. Three of those, all by halogens or their atoms, had a stage for which no path to a stable product was found, and the other five were off by 0.8 eV on average (about 80%). RPBE has no dispersion term, so can put a state that dispersion binds, as it does a large adsorbed molecule, far too high. The methods' agreement is therefore also counted without it. A value “on a cluster” is a hybrid's on the slab, corrected to the named method on a cluster that is cut from it, and so isn't independent of that hybrid's."], "members": [{"member": "amorphous SiO₂ with 4.1 OH per nm²; site 1; (*O)SiF₃; bond to *O (a back bond)", "note": "Its own record lists a doubt. In its adsorbed complex a proton is shared or has passed to a base.", "r²SCAN+rVV10": -0.12, "CCSD(T) on a cluster": 0.27, "HSE06-D3(BJ)": 0.01, "rev-vdW-DF2": 0.0, "RPBE": 0.92, "ωB97M-V": 0.06}, {"member": "β-Si₃N₄(0001) with 6.0 NH₂ and 6.0 NH per nm²; site 1; (*N)SiF₃; bond to *N (a back bond)", "note": "Its own record lists a doubt. In its adsorbed complex a proton is shared or has passed to a base. Its path starts after some of the surface's atoms have changed their bonds, whose barrier wasn't calculated. It counts from a form of the surface 0.13 eV below the prepared one.", "r²SCAN+rVV10": -0.36, "CCSD(T) on a cluster": 0.06, "HSE06-D3(BJ)": -0.27, "rev-vdW-DF2": -0.28, "RPBE": 0.67, "ωB97M-V": -0.04}], "agreement": {"margin": 0.03, "all methods but CCSD(T) on a cluster and RPBE": {"on_each_member's_sign": {"agree": 1, "disagree": 1}, "on_each_pair's_order": {"agree": 1, "disagree": 0}}, "all methods": {"on_each_member's_sign": {"agree": 0, "disagree": 2}, "on_each_pair's_order": {"agree": 1, "disagree": 0}}, "HSE06-D3(BJ) against r²SCAN+rVV10": {"on_each_member's_sign": {"agree": 1, "disagree": 0, "too_close_to_tell": 1}, "on_each_pair's_order": {"agree": 1, "disagree": 0}, "mean_difference": 0.11, "mean_absolute_difference_as_percent_of_the_mean_size": 45.8, "mean_absolute_difference_in_changes_between_members_as_percent_of_their_mean_size": 16.7}, "rev-vdW-DF2 against r²SCAN+rVV10": {"on_each_member's_sign": {"agree": 1, "disagree": 0, "too_close_to_tell": 1}, "on_each_pair's_order": {"agree": 1, "disagree": 0}, "mean_difference": 0.1, "mean_absolute_difference_as_percent_of_the_mean_size": 41.7, "mean_absolute_difference_in_changes_between_members_as_percent_of_their_mean_size": 16.7}, "ωB97M-V against r²SCAN+rVV10": {"on_each_member's_sign": {"agree": 1, "disagree": 1}, "on_each_pair's_order": {"agree": 1, "disagree": 0}, "mean_difference": 0.25, "mean_absolute_difference_as_percent_of_the_mean_size": 104.2, "mean_absolute_difference_in_changes_between_members_as_percent_of_their_mean_size": 58.3}, "CCSD(T) on a cluster against r²SCAN+rVV10": {"on_each_member's_sign": {"agree": 0, "disagree": 2}, "on_each_pair's_order": {"agree": 1, "disagree": 0}, "mean_difference": 0.405, "mean_absolute_difference_as_percent_of_the_mean_size": 168.8, "mean_absolute_difference_in_changes_between_members_as_percent_of_their_mean_size": 12.5}, "RPBE against r²SCAN+rVV10": {"on_each_member's_sign": {"agree": 0, "disagree": 2}, "on_each_pair's_order": {"agree": 1, "disagree": 0}, "mean_difference": 1.04, "mean_absolute_difference_as_percent_of_the_mean_size": 431.3, "mean_absolute_difference_in_changes_between_members_as_percent_of_their_mean_size": 4.2}}}, {"quantity": "the adsorption energy, in eV", "methods_and_checks": ["Plane-wave PAW DFT on slabs in the DFT code, with no zero-point terms. A learned potential proposed the structures, r²SCAN+rVV10 converged them, and any other method is a single point on those. Where 17 saddles from the same search were set against experiments, mostly for small molecules on silicon and metals, r²SCAN+rVV10's energy from the gas was off by 0.38 eV on average (70% of their mean size), and too low in 16. Against seven measured activation energies of eliminations from silanes, halodisilanes and germanes in the gas, r²SCAN+rVV10 with zero-point terms was off by 0.18 eV on average (8%), and missed our mark on the changes between like reactions (0.28 eV off, or about 100% of their mean size). On those molecules ωB97M-V (7%) and CCSD(T) (5%) met our marks. The highest step of one atom's removal didn't predict the measured activation energies of eight whole etches of Si and SiO₂, and missed our mark. Three of those, all by halogens or their atoms, had a stage for which no path to a stable product was found, and the other five were off by 0.8 eV on average (about 80%). RPBE has no dispersion term, so can put a state that dispersion binds, as it does a large adsorbed molecule, far too high. The methods' agreement is therefore also counted without it. A value “on a cluster” is a hybrid's on the slab, corrected to the named method on a cluster that is cut from it, and so isn't independent of that hybrid's."], "members": [{"member": "amorphous SiO₂ with 4.1 OH per nm²; site 1; (*O)SiF₃; bond to *O (a back bond)", "note": "Its own record lists a doubt. In its adsorbed complex a proton is shared or has passed to a base.", "r²SCAN+rVV10": -1.1, "CCSD(T) on a cluster": -0.8, "HSE06-D3(BJ)": -0.95, "rev-vdW-DF2": -0.92, "RPBE": -0.09, "ωB97M-V": -0.89}, {"member": "β-Si₃N₄(0001) with 6.0 NH₂ and 6.0 NH per nm²; site 1; (*N)SiF₃; bond to *N (a back bond)", "note": "Its own record lists a doubt. In its adsorbed complex a proton is shared or has passed to a base. Its path starts after some of the surface's atoms have changed their bonds, whose barrier wasn't calculated. It counts from a form of the surface 0.13 eV below the prepared one.", "r²SCAN+rVV10": -1.72, "CCSD(T) on a cluster": -1.37, "HSE06-D3(BJ)": -1.72, "rev-vdW-DF2": -1.59, "RPBE": -0.65, "ωB97M-V": -1.49}], "agreement": {"margin": 0.03, "all methods but CCSD(T) on a cluster and RPBE": {"on_each_member's_sign": {"agree": 2, "disagree": 0}, "on_each_pair's_order": {"agree": 1, "disagree": 0}}, "all methods": {"on_each_member's_sign": {"agree": 2, "disagree": 0}, "on_each_pair's_order": {"agree": 1, "disagree": 0}}, "HSE06-D3(BJ) against r²SCAN+rVV10": {"on_each_member's_sign": {"agree": 2, "disagree": 0}, "on_each_pair's_order": {"agree": 1, "disagree": 0}, "mean_difference": 0.075, "mean_absolute_difference_as_percent_of_the_mean_size": 5.3, "mean_absolute_difference_in_changes_between_members_as_percent_of_their_mean_size": 24.2}, "rev-vdW-DF2 against r²SCAN+rVV10": {"on_each_member's_sign": {"agree": 2, "disagree": 0}, "on_each_pair's_order": {"agree": 1, "disagree": 0}, "mean_difference": 0.155, "mean_absolute_difference_as_percent_of_the_mean_size": 11.0, "mean_absolute_difference_in_changes_between_members_as_percent_of_their_mean_size": 8.1}, "ωB97M-V against r²SCAN+rVV10": {"on_each_member's_sign": {"agree": 2, "disagree": 0}, "on_each_pair's_order": {"agree": 1, "disagree": 0}, "mean_difference": 0.22, "mean_absolute_difference_as_percent_of_the_mean_size": 15.6, "mean_absolute_difference_in_changes_between_members_as_percent_of_their_mean_size": 3.2}, "CCSD(T) on a cluster against r²SCAN+rVV10": {"on_each_member's_sign": {"agree": 2, "disagree": 0}, "on_each_pair's_order": {"agree": 1, "disagree": 0}, "mean_difference": 0.325, "mean_absolute_difference_as_percent_of_the_mean_size": 23.0, "mean_absolute_difference_in_changes_between_members_as_percent_of_their_mean_size": 8.1}, "RPBE against r²SCAN+rVV10": {"on_each_member's_sign": {"agree": 2, "disagree": 0}, "on_each_pair's_order": {"agree": 1, "disagree": 0}, "mean_difference": 1.04, "mean_absolute_difference_as_percent_of_the_mean_size": 73.8, "mean_absolute_difference_in_changes_between_members_as_percent_of_their_mean_size": 9.7}}}, {"quantity": "the reaction energy, in eV", "methods_and_checks": ["Plane-wave PAW DFT on slabs in the DFT code, with no zero-point terms. A learned potential proposed the structures, r²SCAN+rVV10 converged them, and any other method is a single point on those. Where 17 saddles from the same search were set against experiments, mostly for small molecules on silicon and metals, r²SCAN+rVV10's energy from the gas was off by 0.38 eV on average (70% of their mean size), and too low in 16. Against seven measured activation energies of eliminations from silanes, halodisilanes and germanes in the gas, r²SCAN+rVV10 with zero-point terms was off by 0.18 eV on average (8%), and missed our mark on the changes between like reactions (0.28 eV off, or about 100% of their mean size). On those molecules ωB97M-V (7%) and CCSD(T) (5%) met our marks. The highest step of one atom's removal didn't predict the measured activation energies of eight whole etches of Si and SiO₂, and missed our mark. Three of those, all by halogens or their atoms, had a stage for which no path to a stable product was found, and the other five were off by 0.8 eV on average (about 80%). RPBE has no dispersion term, so can put a state that dispersion binds, as it does a large adsorbed molecule, far too high. The methods' agreement is therefore also counted without it. A value “on a cluster” is a hybrid's on the slab, corrected to the named method on a cluster that is cut from it, and so isn't independent of that hybrid's."], "members": [{"member": "amorphous SiO₂ with 4.1 OH per nm²; site 1; (*O)SiF₃; bond to *O (a back bond)", "note": "Its own record lists a doubt. In its adsorbed complex a proton is shared or has passed to a base.", "r²SCAN+rVV10": 0.35, "CCSD(T) on a cluster": 0.45, "HSE06-D3(BJ)": 0.33, "rev-vdW-DF2": 0.25, "RPBE": -0.01, "ωB97M-V": 0.38}, {"member": "β-Si₃N₄(0001) with 6.0 NH₂ and 6.0 NH per nm²; site 1; (*N)SiF₃; bond to *N (a back bond)", "note": "Its own record lists a doubt. In its adsorbed complex a proton is shared or has passed to a base. Its path starts after some of the surface's atoms have changed their bonds, whose barrier wasn't calculated. It counts from a form of the surface 0.13 eV below the prepared one.", "r²SCAN+rVV10": -0.01, "CCSD(T) on a cluster": 0.0, "HSE06-D3(BJ)": 0.03, "rev-vdW-DF2": -0.07, "RPBE": -0.59, "ωB97M-V": 0.06}], "agreement": {"margin": 0.03, "all methods but CCSD(T) on a cluster and RPBE": {"on_each_member's_sign": {"agree": 1, "disagree": 1}, "on_each_pair's_order": {"agree": 1, "disagree": 0}}, "all methods": {"on_each_member's_sign": {"agree": 0, "disagree": 1, "too_close_to_tell": 1}, "on_each_pair's_order": {"agree": 1, "disagree": 0}}, "HSE06-D3(BJ) against r²SCAN+rVV10": {"on_each_member's_sign": {"agree": 1, "disagree": 0, "too_close_to_tell": 1}, "on_each_pair's_order": {"agree": 1, "disagree": 0}, "mean_difference": 0.01, "mean_absolute_difference_as_percent_of_the_mean_size": 16.7, "mean_absolute_difference_in_changes_between_members_as_percent_of_their_mean_size": 16.7}, "rev-vdW-DF2 against r²SCAN+rVV10": {"on_each_member's_sign": {"agree": 1, "disagree": 0, "too_close_to_tell": 1}, "on_each_pair's_order": {"agree": 1, "disagree": 0}, "mean_difference": -0.08, "mean_absolute_difference_as_percent_of_the_mean_size": 44.4, "mean_absolute_difference_in_changes_between_members_as_percent_of_their_mean_size": 11.1}, "ωB97M-V against r²SCAN+rVV10": {"on_each_member's_sign": {"agree": 1, "disagree": 0, "too_close_to_tell": 1}, "on_each_pair's_order": {"agree": 1, "disagree": 0}, "mean_difference": 0.05, "mean_absolute_difference_as_percent_of_the_mean_size": 27.8, "mean_absolute_difference_in_changes_between_members_as_percent_of_their_mean_size": 11.1}, "CCSD(T) on a cluster against r²SCAN+rVV10": {"on_each_member's_sign": {"agree": 1, "disagree": 0, "too_close_to_tell": 1}, "on_each_pair's_order": {"agree": 1, "disagree": 0}, "mean_difference": 0.055, "mean_absolute_difference_as_percent_of_the_mean_size": 30.6, "mean_absolute_difference_in_changes_between_members_as_percent_of_their_mean_size": 25.0}, "RPBE against r²SCAN+rVV10": {"on_each_member's_sign": {"agree": 0, "disagree": 0, "too_close_to_tell": 2}, "on_each_pair's_order": {"agree": 1, "disagree": 0}, "mean_difference": -0.47, "mean_absolute_difference_as_percent_of_the_mean_size": 261.1, "mean_absolute_difference_in_changes_between_members_as_percent_of_their_mean_size": 61.1}}}]}